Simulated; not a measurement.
{"formula": "La6CuSn2", "space_group": "P-62m", "property": "orbital make-up of the electronic states", "method": {"name": "r²SCAN, with Löwdin's projections of the states", "program": "our DFT code", "known_error": "In our tests on 61 crystals, our DFT code and VASP agreed within 0.05 eV on a centre and 1 point on a share nine times in ten, but another choice of orbitals often changes a share by 10 to 60% of itself, and typically moves a centre by 0.1 eV, or by 0.3 for an early metal's d and 0.7 for a metal's p."}, "notes": ["Our DFT code projects the states on free atoms' orbitals, made orthogonal by Löwdin's method, and our own script averages over energy, so counts and shares are approximate.", "A shell's centre is the mean energy of the middle 80% of its filled states, over all its element's atoms, and its marks are the means around their 10% and 90% points. Its count includes its share of the bonds, so a formally empty shell has one too.", "Energies are from the Fermi level, and states are counted down to −12 eV, or −17 for La 5d, Sn 5s and Sn 5p. A shell may have gaps between its marks, so its centre is a mean and needn't be a level. Weight in a distant band can pull a mark far out, and the centre too.", "Densities of states are of both spins, and are converged to about 5%, except beside narrow peaks and in dips. Those at the Fermi level are averaged over about 0.1 eV, so beside a steep edge they take in its tail.", "The rest of the states lies in shells that aren't named, such as most elements' outer s, or in no orbital, as between the atoms. Most metals' empty p shells aren't projected on, so their neighbours' counts and shares take in part of that weight.", "The d shell of La is wide enough to take in part of the neighbours' states, so its weight in the filled states and at the Fermi level can be too high.", "The f shell of La is empty in the free atom, so its count is mixed in from other states, and its weight in the filled states and at the Fermi level depends much on the projection.", "These states are calculated without spin–orbit coupling, which would split Sn 5p.", "The remaining notes are on the crystal's structure and ground state.", "r²SCAN can give a metal moments that are too large, or that the real one lacks, and can choose the wrong order."], "values": {"filled_shells": {"La 5d": {"electrons_per_atom": 2.3, "centre_eV": -1.41, "lower_mark_eV": -4.2, "upper_mark_eV": -0.3}, "La 4f": {"electrons_per_atom": 0.1, "centre_eV": -1.1, "lower_mark_eV": -3.2, "upper_mark_eV": -0.2}, "Cu 3d": {"electrons_per_atom": 9.6, "centre_eV": -3.17, "lower_mark_eV": -3.5, "upper_mark_eV": -2.9}, "Sn 5s": {"electrons_per_atom": 1.3, "centre_eV": -7.08, "lower_mark_eV": -7.4, "upper_mark_eV": -6.7}, "Sn 5p": {"electrons_per_atom": 2.9, "centre_eV": -1.76, "lower_mark_eV": -2.6, "upper_mark_eV": -0.9}}, "states_at_the_fermi_level_per_eV_per_atom": 0.75, "mean_states_per_eV_per_atom_in_ranges_from_the_fermi_level": {"−1.5 to 0 eV": 0.92, "−0.3 to 0 eV": 0.64, "0 to 0.3 eV": 1.15, "0 to 1.5 eV": 1.31}, "shares_at_the_fermi_level_percent": {"La 5d": 75, "La 4f": 8, "Sn 5p": 4, "Cu 3d": 2, "the rest": 11}, "states_at_the_fermi_level_per_eV_per_atom_of_its_element": {"La 5d": 0.85, "La 4f": 0.085, "Cu 3d": 0.11, "Sn 5s": 0.01, "Sn 5p": 0.15}}, "structure": {"cell": {"a": 8.422, "c": 4.646}, "sites": [["La", "3f", 0.4376, 0, 0], ["La", "3g", 0.7817, 0, 0.5], ["Cu", "1a", 0, 0, 0], ["Sn", "2d", "1/3", "2/3", 0.5]], "relaxed_in": "r²SCAN", "starting_structure": "a calculated one from the Alexandria database"}, "ground_state": {"method": "r²SCAN", "program": "our DFT code", "energy_above_hull_meV_per_atom": 10, "magnetic_order": "ferromagnetic"}, "notes_on_the_results": {"notes": ["Within 1.5 eV of the Fermi level the density of states, per eV and atom and averaged over about 0.1 eV, is highest (2.50) at the upper end of that range. Within 1.5 eV of the Fermi level it is lowest (0.60) at −0.25 eV."]}, "run_times": {"this_property": ["Our DFT code, r²SCAN single point with density of states (18 atoms, 120 k-points, 560-point k-mesh for the density of states, spin-polarised): 20 min on 16 vCPUs (AMD EPYC)."]}}